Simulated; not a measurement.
{"title": "Selective deposition: binding and first reactions of Et₂S [diethyl sulfide] on methylated amorphous SiO₂ (a model of SiOCH), with 2.8 Si–CH₃ and 1.4 OH per nm²", "series": [{"series": "Selective deposition: Et₂S [diethyl sulfide] on each surface", "what_changes": "the surface"}, {"series": "Selective deposition: each inhibitor on methylated amorphous SiO₂ (a model of SiOCH), with 2.8 Si–CH₃ and 1.4 OH per nm²", "what_changes": "the inhibitor"}], "method": {"slab": "The slab was cut from a glass that the learned potential PET-MAD-S 1.6 quenched from the melt, and that r²SCAN+rVV10 relaxed to zero stress. Its lower part is held, and the cut bonds there are capped with H or OH. That potential chose which silanols to condense, and CH₃ then took the place of four of the six OH that were left. One OH lies in the open, and the other is sheltered, on a Si that also bears a CH₃. r²SCAN+rVV10 relaxed that, and found none of a learned potential's annealed forms lower. For this record DFT relaxed all but the 34 held atoms of the slab's 109 (Si₂₉C₄H₂₀O₅₆), in a periodic cell of 12.05 by 12.04 Å at 91° (1.45 nm²) that is 32.5 Å high.", "dft": "Plane-wave PAW DFT, with a cutoff of 540 eV (around which the plane waves fade out), the Γ point alone, Gaussian smearing of 0.01 eV and a dipole correction. Each gas is one molecule in a box, at the same cutoff. Structures were converged on r²SCAN+rVV10's own forces, to 0.03 eV/Å unless a doubt says otherwise, by our optimiser, in which a learned potential only chooses the next point. Each energy is then a single point with a search for lower electronic states, magnetic ones included. The values in HSE06-D3(BJ), optB88-vdW, rev-vdW-DF2 and ωB97M-V are such single points on r²SCAN+rVV10's structures, and not those methods' own minima or saddles.", "search_for_poses": "Poses of the whole molecule were proposed by the learned potential PET-MAD-S 1.6.0 and another learned potential, from 240 starts and by brief heating. DFT relaxed 6 of the lowest. The bound state is the lowest that stayed whole, of those and of the reactions' own starts, and a lower one may exist.", "search_for_reactions": "None of the sorts of reaction that we search suits this molecule and face, so only its binding was calculated. That doesn't show that it can't react.", "states": "All of these are r²SCAN+rVV10's, unless a key names another method. An atom's number is its place in the cell, and a bonded neighbour is any atom within about 1.3 times the sum of the covalent radii, which at a saddle can be a mere contact. An imaginary wavenumber is from DFT's curvature along a direction that the optimiser's model gave, so its size is a lower limit. A slab's gap and edges are those of the whole thin slab at its k-points, surface states and underside included, so they aren't the material's own. Where a molecule has no bound empty level, its LUMO is a state of its box. The dipole is the whole cell's, and is positive where its positive end is on top. Positions are those of the molecule and the atoms that hold it, with the vacuum along +z."}, "known_errors": ["This method's transition states missed our check against measurements: r²SCAN+rVV10 put 18 of 19, mostly of small molecules on silicon and metals, lower against the gas than experiments do, and was off by 0.38 eV on average (76% of their mean size, or 3.7 decades in a rate at 250 °C), and rev-vdW-DF2 by 0.30 eV (59%). A second check judged r²SCAN+rVV10's mean errors by pass marks that we fixed beforehand. Its measurements are mostly of small molecules, and its desorptions mostly of weakly bound ones, near 200 K. The 55 free-energy barriers to desorption from metals were 22% off, mostly too high, which passes, but is no better than guessing one value for all (rev-vdW-DF2 was 30% off, mostly too low, and misses). Without Au and Ag r²SCAN+rVV10's error is 32%, which would miss. The 31 on bare oxides and graphite were 18% off, which passes (rev-vdW-DF2 was 29% off, and misses). The 20 prefactors of desorption were 1.5 decades off, mostly too high, which only just passes, but is no better than guessing one value for all. The 16 free-energy barriers to a first reaction on metals were 26% off, mostly too low, which misses (rev-vdW-DF2 was 26% off, mostly too low, and misses). The 14 free-energy barriers to a layer's decomposition on metals were 51% off, mostly too high, which misses, and is no better than guessing one value for all (rev-vdW-DF2 was 50% off, and misses). The worst was four times too high, in a perfect layer that left its fragments no free site, and 3 more layers gave no value. The 10 chances that a precursor reacts at a collision were 4.2 decades off, too high in 8, which misses, and is no better than guessing one value for all (rev-vdW-DF2 was 4.0 decades off, too high in 8, and misses). About half of those references are our estimates from the dose that saturates a face, whereas the calculation is for its best site. The 12 chances that H₂ or CH₄ reacts at a collision with a metal were 1.6 decades off, too high in 12, which passes (rev-vdW-DF2 was 1.0 decades off, too high in 10, and passes). The 43 full layers' densities were 27% off, which misses. On metals the outcome was right for 42 of 43 molecules that react on heating, and 18 of 27 that leave whole, which misses. Another 5 of its slowest cases hadn't ended. No rate was checked for a precursor of Mo, Ru or Hf, on a native oxide, or for any precursor on a layer.", "In r²SCAN+rVV10, 39 bound states moved by 0.02 eV on average (1% of the binding), and by 0.2 eV at most. The tops of 34 fastest reactions moved by 0.11 eV (11% of the barrier): four were lower by 0.1 to 0.5 eV, and three were higher, the worst by 0.8 and 1.2 eV. Once a slower reaction's top fell by 0.5 eV, which made it the fastest. Both searches share their potentials and their rules for sites, so they can miss the same path.", "Outside the rates, energies are electronic ones, extrapolated to no smearing, with no zero-point, thermal or entropy terms and no spin–orbit coupling. They hold for this slab and coverage, and the slab's size wasn't varied for this case.", "The face is one ideal slab, without steps, defects or impurities other than any that its description names, and it carries one such molecule in each cell.", "These are calculated steps on ideal slabs, and no forecast of whether or where a film grows, even where the methods agree. A rule that we built on such steps called 22 of 50 published cases of selective deposition rightly (44%), where always saying “no selectivity” gets 25.", "The SiOCH slab may not be in its lowest form. "], "doubts": ["This is one patch of 1.5 nm² of one glass, whose sites differ from each other and from other patches'. It has strained small rings, and hollows about 5 Å deep. Its methyls are all on top, where a real low-k film also has them inside, and often pores."], "binding": {"value": {"quantity": "adsorption energy, which is negative where it binds. With its sign turned it's the barrier to desorption, if none lies in the way of adsorption", "eV": {"r²SCAN+rVV10": -0.73, "HSE06-D3(BJ)": -0.81, "optB88-vdW": -0.94, "rev-vdW-DF2": -0.71, "ωB97M-V": -0.75}, "agreement": "The slab's 5 methods with dispersion agree on the sign, and span 0.23 eV, or 32% of r²SCAN+rVV10's value."}, "relaxed_poses_above_the_lowest_in_r²SCAN+rVV10_eV": "0.00, 0.00, 0.01, 0.03, 0.11, 0.13. These are the relaxations' own energies, before any search for a lower magnetic state.", "held_by": "1 hydrogen bond between its S and the face's H", "shortest_distances_Å": {"its S to the face's H": 2.2}, "states": {"the surface alone": {"bonded_neighbours_Å": {"O106": "H107 0.96, Si71 1.62", "H107": "O106 0.96"}, "bader_charges_e": {"O106": -1.43, "H107": 0.61}, "gap_eV": {"r²SCAN+rVV10": 6.29, "HSE06-D3(BJ)": 7.33}, "band_edges_from_the_vacuum_eV": {"r²SCAN+rVV10": {"highest_filled": -7.73, "lowest_empty": -1.43}, "HSE06-D3(BJ)": {"highest_filled": -8.57, "lowest_empty": -1.24}}, "dipole_e_Å": -0.13}, "the free molecule": {"bonded_neighbours_Å": {"S112": "C111 1.81, C113 1.81"}, "bader_charges_e": {"S112": -0.04}, "homo_lumo_gap_eV": {"r²SCAN+rVV10": 5.05, "HSE06-D3(BJ)": 5.33}}, "the bound molecule": {"bonded_neighbours_Å": {"O106": "H107 0.98, Si71 1.60", "H107": "O106 0.98", "S112": "C113 1.82, C111 1.82"}, "bader_charges_e": {"O106": -1.49, "H107": 0.62, "S112": -0.07, "sum over the atoms from the gas": 0.06}, "gap_eV": {"r²SCAN+rVV10": 4.37, "HSE06-D3(BJ)": 5.16}, "dipole_e_Å": -0.13}}, "vibrations": {"method": "r²SCAN+rVV10, harmonic, with imaginary wavenumbers written as negative", "moving_atoms": "C4H10S", "zero_point_energy_less_the_reactants_eV": 0.03, "wavenumbers_per_cm": [3123, 3118, 3095, 3092, 3084, 3076, 3041, 3025, 3021, 3019, 1497, 1486, 1480, 1475, 1459, 1449, 1402, 1394, 1303, 1285, 1278, 1269, 1093, 1072, 1067, 1028, 983, 979, 780, 745, 685, 637, 387, 324, 296, 262, 204, 129, 121, 99, 81, 62, 54, 43, 33]}, "positions_Å": "Si71 10.35 0.67 14.50; O106 11.27 0.65 15.80; H107 11.77 1.39 16.21; C110 15.51 3.29 15.27; C111 14.23 2.48 15.37; S112 13.57 2.31 17.06; C113 14.19 0.67 17.52; C114 15.69 0.57 17.66; H115 15.85 3.34 14.23; H116 16.31 2.85 15.87; H117 15.36 4.32 15.62; H118 13.44 2.94 14.78; H119 14.37 1.47 14.99; H120 13.81 -0.05 16.78; H121 13.69 0.45 18.46; H122 16.07 1.29 18.39; H123 15.97 -0.44 17.98; H124 16.20 0.75 16.71"}, "rates": {"about": "Rates are by transition-state theory, from each named method's energies on r²SCAN+rVV10's structures, with a value for each temperature. The spread is the range of the methods' logarithms. rev-vdW-DF2 and optB88-vdW are close kin, so their agreement shows little. Gases are ideal, with their translation, rigid rotation, symmetry number and spin. Calculated vibrations are r²SCAN+rVV10's harmonic ones, of the whole molecule and of the surface's light atoms that it engages. A small imaginary one counts as real, and any under 50 cm⁻¹ is raised to that. Every site is taken to cover 0.2 nm², to match the calculated one, to ignore its neighbours and to trap each molecule that strikes it while it's empty. Desorption follows from that by detailed balance. “At once” marks a constant over kT/h, about 10¹³ s⁻¹, where this theory fails and no spread is given. Tunnelling, other conformers and a weakly bound molecule's free gliding are left out, so the spread isn't the whole error. These are single steps on an ideal face, and not rates of growth.", "celsius": [150, 250, 350, 450], "gas_pressure_Pa": 10, "log10_collisions_with_a_site_per_second": [4.4, 4.4, 4.3, 4.3], "the_whole_molecule": {"vibrations": "calculated", "entropy_of_adsorption_J_per_mol_K_at_250_C_and_1_bar": -159, "desorption": {"log10_prefactor_per_second_at_250_C": 16.5, "arrhenius_activation_energy_eV_at_250_C": {"r²SCAN+rVV10": 0.62, "rev-vdW-DF2": 0.6, "optB88-vdW": 0.83, "HSE06-D3(BJ)": 0.69, "ωB97M-V": 0.63}, "log10_rate_constant_per_second": {"r²SCAN+rVV10": [9.1, 10.5, 11.5, 12.1], "rev-vdW-DF2": [9.4, 10.7, 11.6, 12.3], "optB88-vdW": [6.6, 8.5, 9.8, 10.7], "HSE06-D3(BJ)": [8.2, 9.8, 10.9, 11.6], "ωB97M-V": [8.9, 10.4, 11.3, 12.0], "spread": [2.8, 2.2, 1.8, 1.6]}}, "log10_share_of_sites_taken_if_it_did_not_react": {"r²SCAN+rVV10": [-4.7, -6.1, -7.1, -7.8], "rev-vdW-DF2": [-4.9, -6.4, -7.3, -8.0], "optB88-vdW": [-2.2, -4.1, -5.4, -6.4], "HSE06-D3(BJ)": [-3.8, -5.4, -6.5, -7.3], "ωB97M-V": [-4.5, -6.0, -7.0, -7.7], "spread": [2.7, 2.3, 1.9, 1.6]}}}, "run_times": ["placing of the adsorbate's starts, by geometry alone: 5 s on 4 vCPUs (AMD EPYC).", "relaxations with a learned potential, and not DFT, 2 runs (124 atoms): 2 to 37 s each on one shared H100.", "anneals by molecular dynamics, and relaxations with a learned potential, and not DFT (124 atoms): 30 s on one shared H100.", "search for poses with the learned potential PET-MAD-S 1.6.0 and D3 (124 atoms): 2,662 s on 16 vCPUs (AMD EPYC).", "r²SCAN+rVV10 relaxation, with the learned potential PET-MAD choosing the steps, 8 runs (109 to 124 atoms): 42 to 76 s each on 16 vCPUs (AMD EPYC).", "r²SCAN+rVV10 single point, with a search for lower electronic states, 3 runs (109 to 124 atoms): 48 to 78 s each on 16 vCPUs (AMD EPYC).", "r²SCAN+rVV10 relaxation of a molecule in the DFT code, with the learned potential PET-MAD choosing the steps (15 atoms): 34 s on 8 vCPUs (AMD EPYC).", "r²SCAN+rVV10 single point of a molecule in the DFT code, with a search for lower electronic states (15 atoms): 46 s on 8 vCPUs (AMD EPYC).", "r²SCAN+rVV10 force constants by finite differences in the DFT code, 2 runs (124 atoms): 513 to 972 s each on 16 vCPUs (AMD EPYC, Intel Xeon).", "r²SCAN+rVV10 force constants by finite differences in the DFT code (15 atoms): 557 s on 8 vCPUs (AMD EPYC).", "rev-vdW-DF2 single point, with a search for lower electronic states, 2 runs (109 to 124 atoms): 34 to 55 s each on 16 vCPUs (AMD EPYC).", "optB88-vdW single point, with a search for lower electronic states, 2 runs (109 to 124 atoms): 43 to 64 s each on 16 vCPUs (AMD EPYC).", "HSE06-D3(BJ) single point, with a search for lower electronic states, 2 runs (109 to 124 atoms): 16 to 19 s each on one H200.", "ωB97M-V single point, with a search for lower electronic states, 2 runs (109 to 124 atoms): 32 to 35 s each on one H200.", "rev-vdW-DF2 single point of a molecule in the DFT code, with a search for lower electronic states (15 atoms): 33 s on 8 vCPUs (AMD EPYC).", "optB88-vdW single point of a molecule in the DFT code, with a search for lower electronic states (15 atoms): 35 s on 8 vCPUs (AMD EPYC).", "HSE06-D3(BJ) single point of a molecule in the DFT code, with a search for lower electronic states (15 atoms): 47 s on 8 vCPUs (AMD EPYC).", "ωB97M-V single point of a molecule in the DFT code, with a search for lower electronic states (15 atoms): 118 s on 8 vCPUs (AMD EPYC)."]}